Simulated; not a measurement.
{"material": "Pm-3m MgAg(100) on Pnma TiSi(210)", "family": "joints between two conductors", "design": {"substrate": "TiSi", "film": "MgAg", "fit": 1}, "method": "One abrupt interface between two stoichiometric slabs in vacuum, at 0 K, with the film strained to the substrate. Indices are on the axes of each space group's standard setting. Each crystal was relaxed beforehand in r²SCAN+rVV10 in VASP. The learned potential PET-MAD ranked its faces and endings, and with D3 chose the arrangement, and but for magnetic metals and some other magnets set the film's thinning and inner displacements and each slab's far face, which DFT holds as they are. r²SCAN+rVV10 in our DFT code (PAW, 480 eV, dipole correction) relaxed up to 6 Å on each side of the interface, and the same atoms of each slab alone, for up to three pairs of endings. The values are those of the pair with the highest work of separation less the cost of its two cuts, which is the potential's less what the bare slabs gain in DFT.", "check_against_measurements": {"summary": "The works were compared with published values for 30 pairs. The 6 pairs of solid elements, whose values rest on estimated surface energies, were 0.27 J/m² off (root mean square), but the 24 of a metal on a carbide, nitride or boride, mostly measured as liquid drops and then raised by 28% (the median by which the solid metals' calculated surface energies exceed their liquids' measured surface tensions), were 1.3 J/m² too high on average, and their differences hardly beat predicting none (1.15 against 1.26 J/m²). The work functions of 41 faces, nearly all of elements, were 0.31 eV off, and 0.11 eV too low on average. Works between other compounds, and the distance, are unchecked. About a fifth of the library was added after this comparison: most of its magnets, ordered alloys and semimetals, every crystal of over 24 atoms, and those with Pr, Nd or a noble gas.", "properties": {"work of separation": {"bar": "missed, with an error in a change of 1.18 J/m², against a bar of 0.45 and 1.44 for predicting no change", "least_change_taken_as_resolved": "1.45 J/m²"}, "contact potential": {"bar": "missed, with an error in a change of 0.41 eV, against a bar of 0.30 and 0.82 for predicting no change", "least_change_taken_as_resolved": "0.45 eV"}}}, "warnings": ["Nothing tests how far the two crystals would react in time, or whether this interface could be grown. Other faces, endings or oxygen contents can give very different values."], "substrate": {"formula": "TiSi", "space_group": "Pnma", "lattice_lengths_A": [6.5, 3.627, 4.988], "face": "(210)", "cells_in_the_ending": 1, "outer_planes_before_relaxing": "Ti₂Si₂, Ti₂Si₂ at 0.7 Å, Ti₂Si₂ at 2.5 Å", "on_the_relaxed_bare_face": "each element's outermost atom lies at a depth of 0.0 Å for Si and 0.4 Å for Ti", "bare_work_function_eV": 4.48}, "film": {"formula": "MgAg", "space_group": "Pm-3m", "lattice_lengths_A": [3.286, 3.286, 3.286], "face": "(100)", "cells_in_the_ending": 1, "outer_planes_before_relaxing": "Ag, Mg at 1.6 Å", "on_the_relaxed_bare_face": "each element's outermost atom lies at a depth of 0.0 Å for Ag and 1.5 Å for Mg", "note": "The lattice lengths are the unstrained crystal's, and the bare levels the strained film's.", "bare_work_function_eV": 4.26}, "fit": "9 cells of MgAg(100) on 2 of TiSi(210), with [001] along [1-20], in 97.2 Å² and 152 atoms; the film is strained by +1.2% and −1.2% in the plane and +0.1% along its normal", "values": {"work_of_separation_J_per_m2": 1.9, "shortest_distance_across_A": 2.43, "contact_potential_eV": -0.22}, "standard_errors": {}, "definitions": {"work_of_separation_J_per_m2": "The energy to part the interface into two relaxed slabs, with the film still strained.", "shortest_distance_across_A": "The shortest distance between an atom of the substrate and one of the film.", "contact_potential_eV": "The film's work function less the substrate's, on the bare faces that join."}, "search": ["the learned potential PET-MAD, with D3's dispersion, relaxed 32 placings of 2 pairs of endings, and has a work of separation of 2.20 J/m² for this one", "TiSi ends, before relaxing and in one cell of its face, in Ti₂Si₂, Ti₂Si₂ at 0.7 Å, Ti₂Si₂ at 2.5 Å", "MgAg ends, before relaxing and in one cell of its face, in Ag, Mg at 1.6 Å"], "other_endings": ["in the same DFT with MgAg ending in Mg, Ag at 1.6 Å, which ranks 0.28 J/m² behind: contact potential −0.97 eV and work of separation 1.60 J/m², with a bare work function of 3.51 eV for MgAg and Mg–Si nearest across (its joined cell's furthest atom, of Si, moved 0.29 Å)"], "bonding": "shortest distance across 2.43 Å (Ag–Si, the film's atom first); contacts within 1.17 times their covalent radii and 0.7 Å of both atoms' shortest: Ag–Si 10.3 per nm² at 2.43–2.96 Å, Ag–Ti 16.5 per nm² at 2.63–3.30 Å", "structure": {"cell_A": [[0.0, 9.74, 0.0], [-9.976, 0.0, 0.0], [0.0, 0.0, 38.4]], "symbols": "Si Si Ti Ti Ti Ti Si Si Si Si Ti Ti Ti Ti Si Si Si Si Ti Ti Ti Ti Si Si Si Si Ti Ti Ti Ti Si Si Si Si Ti Ti Ti Ti Si Si Si Si Ti Ti Ti Ti Si Si Si Si Ti Ti Ti Ti Si Si Si Si Ti Ti Ti Ti Si Si Si Si Ti Ti Ti Ti Si Si Si Si Ti Ti Ti Ti Si Si Mg Ag Mg Ag Mg Ag Mg Ag Mg Ag Mg Ag Mg Ag Mg Ag Mg Ag Mg Ag Mg Ag Mg Ag Mg Ag Mg Ag Mg Ag Mg Ag Mg Ag Mg Ag Mg Ag Mg Ag Mg Ag Mg Ag Mg Ag Mg Ag Mg Ag Mg Ag Mg Ag Mg Ag Mg Ag Mg Ag Mg Ag Mg Ag Mg Ag Mg Ag Mg Ag Mg Ag", "substrate_atoms": 80, "positions_from_the_learned_potential_A": [[-3.23, 6.54, 7.3], [-4.25, 1.67, 7.3], [-4.38, 8.9, 7.73], [-3.11, 4.03, 7.74], [-0.65, 6.01, 8.15], [-1.85, 1.14, 8.15], [-1.83, 8.3, 8.01], [-0.66, 3.43, 8.01], [-3.16, 9.21, 9.88], [-4.33, 4.34, 9.88], [-4.33, 1.78, 9.96], [-3.15, 6.65, 9.96], [-0.62, 8.62, 10.48], [-1.88, 3.75, 10.48], [-1.75, 1.2, 10.66], [-0.75, 6.07, 10.66], [-3.22, 2.12, 12.27], [-4.27, 6.99, 12.27], [-4.35, 4.42, 12.42], [-3.13, 9.29, 12.42], [-0.64, 1.55, 12.91], [-1.85, 6.42, 12.91], [-1.77, 3.86, 13.05], [-0.72, 8.72, 13.04], [-3.23, 4.78, 14.7], [-4.26, 9.64, 14.67], [-4.36, 7.09, 14.85], [-3.12, 2.22, 14.82], [-0.65, 4.21, 15.37], [-1.86, 9.05, 15.3], [-1.82, 6.51, 15.48], [-0.68, 1.63, 15.42], [-3.21, 7.43, 17.3], [-4.3, 2.59, 17.15], [-4.35, 0.01, 17.15], [-3.13, 4.88, 17.24], [-0.64, 6.89, 17.68], [-1.9, 2.02, 17.55], [-1.81, 9.29, 17.85], [-0.68, 4.32, 18.03], [-8.22, 6.54, 7.3], [-9.24, 1.67, 7.3], [-9.36, 8.9, 7.73], [-8.1, 4.03, 7.74], [-5.64, 6.01, 8.15], [-6.84, 1.14, 8.15], [-6.82, 8.3, 8.01], [-5.65, 3.43, 8.01], [-8.14, 9.21, 9.88], [-9.32, 4.34, 9.88], [-9.32, 1.78, 9.96], [-8.14, 6.65, 9.96], [-5.6, 8.62, 10.48], [-6.87, 3.75, 10.48], [-6.73, 1.2, 10.66], [-5.74, 6.07, 10.66], [-8.2, 2.12, 12.27], [-9.25, 6.99, 12.27], [-9.34, 4.42, 12.42], [-8.12, 9.29, 12.42], [-5.63, 1.55, 12.91], [-6.84, 6.42, 12.91], [-6.76, 3.85, 13.04], [-5.72, 8.72, 13.06], [-8.23, 4.78, 14.65], [-9.23, 9.64, 14.68], [-9.36, 7.09, 14.86], [-8.1, 2.22, 14.84], [-5.64, 4.21, 15.35], [-6.84, 9.06, 15.4], [-6.81, 6.51, 15.44], [-5.69, 1.64, 15.44], [-8.18, 7.4, 17.27], [-9.28, 2.55, 17.18], [-9.34, 9.74, 17.18], [-8.11, 4.82, 17.12], [-5.66, 6.8, 17.62], [-6.85, 1.94, 17.64], [-6.74, 9.17, 18.07], [-5.76, 4.27, 18.01], [-0.04, 6.99, 31.1], [-8.35, 8.61, 29.56], [-0.04, 6.99, 27.89], [-8.35, 8.61, 26.29], [-0.04, 6.99, 24.65], [-8.19, 8.66, 22.9], [-0.01, 6.95, 21.63], [-8.68, 8.5, 19.76], [-0.04, 0.5, 31.1], [-8.35, 2.12, 29.56], [-0.04, 0.5, 27.89], [-8.35, 2.12, 26.29], [-0.04, 0.5, 24.65], [-8.21, 2.13, 22.9], [-0.02, 0.48, 21.53], [-8.86, 2.08, 19.65], [-0.04, 3.74, 31.1], [-8.35, 5.37, 29.56], [-0.04, 3.74, 27.89], [-8.35, 5.37, 26.29], [-0.04, 3.74, 24.65], [-8.17, 5.31, 22.91], [-9.98, 3.8, 21.51], [-8.7, 5.53, 19.72], [-6.69, 6.99, 31.1], [-5.02, 8.61, 29.56], [-6.69, 6.99, 27.89], [-5.02, 8.61, 26.29], [-6.69, 6.99, 24.65], [-5.2, 8.69, 22.91], [-6.68, 6.98, 21.13], [-4.73, 8.53, 19.76], [-6.69, 0.5, 31.1], [-5.02, 2.12, 29.56], [-6.69, 0.5, 27.89], [-5.02, 2.12, 26.29], [-6.69, 0.5, 24.65], [-5.21, 2.11, 22.89], [-6.71, 0.56, 20.9], [-4.56, 2.03, 19.61], [-6.69, 3.74, 31.1], [-5.02, 5.37, 29.56], [-6.69, 3.74, 27.89], [-5.02, 5.37, 26.29], [-6.69, 3.74, 24.65], [-5.17, 5.3, 22.93], [-6.71, 3.69, 20.81], [-4.64, 5.51, 19.89], [-3.36, 6.99, 31.1], [-1.7, 8.61, 29.56], [-3.36, 6.99, 27.89], [-1.7, 8.61, 26.29], [-3.36, 6.99, 24.65], [-1.68, 8.64, 23.1], [-3.38, 7.02, 21.67], [-1.65, 8.45, 20.14], [-3.36, 0.5, 31.1], [-1.7, 2.12, 29.56], [-3.36, 0.5, 27.89], [-1.7, 2.12, 26.29], [-3.36, 0.5, 24.65], [-1.68, 2.13, 23.11], [-3.37, 0.48, 21.52], [-1.7, 2.17, 20.16], [-3.36, 3.74, 31.1], [-1.7, 5.37, 29.56], [-3.36, 3.74, 27.89], [-1.7, 5.37, 26.29], [-3.36, 3.74, 24.65], [-1.71, 5.32, 23.1], [-3.4, 3.72, 21.55], [-1.79, 5.46, 20.01]], "relaxed_positions_A": [[-3.23, 6.54, 7.3], [-4.25, 1.67, 7.3], [-4.38, 8.9, 7.73], [-3.11, 4.03, 7.74], [-0.65, 6.01, 8.15], [-1.85, 1.14, 8.15], [-1.83, 8.3, 8.01], [-0.66, 3.43, 8.01], [-3.16, 9.21, 9.88], [-4.33, 4.34, 9.88], [-4.33, 1.78, 9.96], [-3.15, 6.65, 9.96], [-0.62, 8.62, 10.48], [-1.88, 3.75, 10.48], [-1.75, 1.2, 10.66], [-0.75, 6.07, 10.66], [-3.22, 2.12, 12.27], [-4.27, 6.99, 12.27], [-4.35, 4.42, 12.42], [-3.13, 9.29, 12.42], [-0.64, 1.55, 12.91], [-1.85, 6.42, 12.91], [-1.77, 3.86, 13.06], [-0.72, 8.72, 13.04], [-3.22, 4.8, 14.7], [-4.27, 9.67, 14.67], [-4.37, 7.11, 14.86], [-3.11, 2.24, 14.83], [-0.64, 4.24, 15.37], [-1.86, 9.09, 15.28], [-1.82, 6.54, 15.5], [-0.68, 1.66, 15.44], [-3.2, 7.46, 17.3], [-4.29, 2.63, 17.16], [-4.34, 0.05, 17.18], [-3.13, 4.91, 17.25], [-0.63, 6.89, 17.71], [-1.89, 2.01, 17.59], [-1.78, 9.26, 17.84], [-0.71, 4.33, 18.06], [-8.22, 6.54, 7.3], [-9.24, 1.67, 7.3], [-9.36, 8.9, 7.73], [-8.1, 4.03, 7.74], [-5.64, 6.01, 8.15], [-6.84, 1.14, 8.15], [-6.82, 8.3, 8.01], [-5.65, 3.43, 8.01], [-8.14, 9.21, 9.88], [-9.32, 4.34, 9.88], [-9.32, 1.78, 9.96], [-8.14, 6.65, 9.96], [-5.6, 8.62, 10.48], [-6.87, 3.75, 10.48], [-6.73, 1.2, 10.66], [-5.74, 6.07, 10.66], [-8.2, 2.12, 12.27], [-9.25, 6.99, 12.27], [-9.34, 4.42, 12.42], [-8.12, 9.29, 12.42], [-5.63, 1.55, 12.91], [-6.84, 6.42, 12.91], [-6.75, 3.85, 13.05], [-5.72, 8.72, 13.06], [-8.21, 4.81, 14.65], [-9.24, 9.66, 14.67], [-9.36, 7.11, 14.86], [-8.1, 2.24, 14.85], [-5.64, 4.23, 15.35], [-6.84, 9.1, 15.39], [-6.81, 6.54, 15.45], [-5.68, 1.66, 15.46], [-8.17, 7.44, 17.27], [-9.29, 2.59, 17.19], [-9.33, 9.78, 17.2], [-8.13, 4.87, 17.12], [-5.64, 6.84, 17.64], [-6.86, 1.98, 17.65], [-6.73, 9.19, 18.07], [-5.78, 4.29, 18.03], [-0.06, 7.04, 31.2], [-8.38, 8.66, 29.66], [-0.06, 7.04, 27.99], [-8.38, 8.66, 26.39], [-0.06, 7.04, 24.75], [-8.22, 8.71, 22.99], [-0.03, 7.02, 21.68], [-8.68, 8.58, 19.78], [-0.06, 0.54, 31.2], [-8.38, 2.17, 29.66], [-0.06, 0.54, 27.99], [-8.38, 2.17, 26.39], [-0.06, 0.54, 24.75], [-8.24, 2.17, 23.02], [-0.06, 0.54, 21.59], [-8.87, 2.09, 19.67], [-0.06, 3.79, 31.2], [-8.38, 5.42, 29.66], [-0.06, 3.79, 27.99], [-8.38, 5.41, 26.39], [-0.06, 3.79, 24.75], [-8.2, 5.36, 23.01], [-9.97, 3.84, 21.58], [-8.74, 5.58, 19.76], [-6.72, 7.04, 31.2], [-5.05, 8.66, 29.66], [-6.71, 7.04, 27.99], [-5.05, 8.66, 26.39], [-6.71, 7.04, 24.75], [-5.21, 8.74, 23.01], [-6.72, 7.02, 21.23], [-4.84, 8.58, 19.82], [-6.72, 0.54, 31.2], [-5.05, 2.17, 29.66], [-6.71, 0.54, 27.99], [-5.05, 2.17, 26.39], [-6.71, 0.54, 24.75], [-5.21, 2.16, 23.0], [-6.74, 0.61, 21.02], [-4.63, 2.09, 19.64], [-6.72, 3.79, 31.2], [-5.05, 5.42, 29.66], [-6.71, 3.79, 27.99], [-5.05, 5.41, 26.39], [-6.71, 3.79, 24.75], [-5.21, 5.35, 23.01], [-6.75, 3.74, 20.91], [-4.68, 5.53, 19.92], [-3.39, 7.04, 31.2], [-1.73, 8.66, 29.66], [-3.39, 7.04, 27.99], [-1.73, 8.66, 26.39], [-3.39, 7.04, 24.75], [-1.72, 8.69, 23.16], [-3.41, 7.08, 21.7], [-1.65, 8.52, 20.16], [-3.39, 0.54, 31.2], [-1.73, 2.17, 29.66], [-3.39, 0.54, 27.99], [-1.73, 2.17, 26.39], [-3.39, 0.54, 24.75], [-1.72, 2.18, 23.17], [-3.39, 0.54, 21.54], [-1.74, 2.29, 20.2], [-3.39, 3.79, 31.2], [-1.73, 5.42, 29.66], [-3.39, 3.79, 27.99], [-1.73, 5.41, 26.39], [-3.39, 3.79, 24.75], [-1.73, 5.37, 23.14], [-3.45, 3.77, 21.61], [-1.8, 5.51, 20.04]], "largest_force_eV_per_A": 0.03}, "run_times": ["structure search with the learned potential PET-MAD and D3 (152 atoms): 269 s on 16 vCPUs (AMD EPYC).", "r²SCAN+rVV10 relaxation of a slab in our DFT code, 5 runs (72 to 152 atoms): 39 to 358 s each on 16 vCPUs (AMD EPYC).", "r²SCAN+rVV10 single point of a slab in our DFT code, 5 runs (72 to 152 atoms): 44 to 405 s each on 16 vCPUs (AMD EPYC)."]}